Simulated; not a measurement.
{"film": "amorphous InGaZnO₄", "defect": "one added H", "method": "Plane-wave PAW DFT in VASP 6.6.1, with the potentials In_d, Ga_d_GW, Zn, O and H, at 450 eV, in a periodic amorphous cell of about 72 metal atoms, made self-consistent at the one k-point (¼, ¼, ¼). Each run begins with a rough one in PBEsol, which in a charged cell gives a BRMIX warning, as it starts from neutral atoms. Every run is a single point at a structure that r²SCAN relaxed in our DFT code, in a cell that a learned potential had quenched. A defect's structure is a minimum from a search about one site. It needn't be the lowest there, nor its charge the stable one. The cell has one defect for about 100 O, and a uniform background cancels any charge. Its O are matched to the perfect film's by the least movement, which also names any vacant site, and a distance from the defect is from the nearest of that site and its H. r²SCAN and LAK are meta-GGAs, and HSE06 is a screened hybrid. A quadrupole coupling, as NMR sees it, is C_Q = eQV_zz/h, where V_zz is the largest principal value in size of the electric field gradient at the nucleus, with the atoms at rest and no spin. η is that tensor's asymmetry, from 0 to 1, and near 1 the sign of C_Q means little. Q is 2.85783 for ²H, −25.58 for ¹⁷O, 772 for ¹¹⁵In, 107 for ⁷¹Ga and 122 for ⁶⁷Zn, in mb (Pyykkö, Mol. Phys. 116, 1328, 2018), the last good to 8%. The cores are frozen, so their polarisation is left out. The atoms described are any H, any hydroxyl's O, the nearest metal to any H on metal and, where electrons are trapped, the nearby metal or pair of metals whose spheres gain most s electrons in r²SCAN. Beside an H, those must also match the metals that hold the electrons in our DFT code. If that leaves no O or no metal, the most changed one is added, which is that within 4 Å whose 1s level the defect moves most, up or down. In, Ga and Zn count as bonded to O within 2.65, 2.35 and 2.5 Å, and to H within 2.45, 2.2 and 2.25, and H to O within 1.3.", "film's_making": "The film is modelled by 8 cubic, periodic and stoichiometric cells of 168 atoms, with no surface and no hydrogen of their own. A learned potential cooled each from a melt, at 10 K/ps from 1,900 to 700 K, at no pressure. r²SCAN relaxed the cells to zero pressure, though a cube keeps a shear stress of about 1 GPa, and aged them: it put a vacancy (neutral, and +2) or a proton at each O, or a hydride beside each metal atom, relaxed, undid that and relaxed again, and kept any form that was over 0.04 eV lower with no O–O or metal–metal bond. A wider search can still find lower ones. A sputtered or ALD film isn't made so, and its structure may differ.", "known_errors": "Against PySCF's r²SCAN with all electrons in 11 small molecules, the gradients at In, Ga and Zn were on average 10 to 12% too small with the usual potentials, and 2 to 4% with semicore ones, which free the next s and p shells. With either they were about 4% too small at O, and 3% too large at H. In four cells of amorphous InGaZnO₄, semicore potentials raised In's by 10%, Ga's by 9% and Zn's by 4%. No value here is corrected for that. In five defects' cells with the usual potentials, a cutoff of 600 eV or four k-points moved an element's in r²SCAN by under 1% on average. No larger cell was tried, and no second code has repeated a film.", "lab_check": "Against seven measured couplings of Zn, Ga and O in crystalline oxides and hydroxides, r²SCAN's median miss was 20%, which misses our bar of 15%, LAK's 20% and HSE06's 18%. r²SCAN's were 20 to 26% too small at three Ga, 43% at the one Zn, and up to 17% too large at three O. With semicore potentials, which we tried afterwards, its median miss was 18%. We found none at In or H, or in a film.", "series": "Quadrupole couplings: added H atoms in amorphous InGaZnO₄", "cell": {"name": "cell 4, site 136", "atoms_with_no_defect": "In24 Ga24 Zn24 O96", "side_Å": 12.96, "film's_density_g/cm³": 5.84}, "charge": "−1", "hydrogen_is": "H on metal", "atoms_within_4_Å_of_the_defect_or_described_below,_by_their_numbers_in_this_cell,_xyz_in_Å": "H 168: 0.00 0.00 0.00; In 21: 1.12 0.53 -1.29; In 8: -1.25 -0.33 1.25; O 158: -0.29 -2.32 0.73; O 91: 2.07 0.70 1.20; O 136: -2.48 0.40 -0.50; O 155: 1.96 -1.44 -0.80; O 117: -1.13 1.79 1.50; O 138: -0.04 -0.97 -2.45; O 98: -0.19 2.28 -1.32; Ga 39: 0.28 -2.47 -1.17; Ga 31: -1.95 2.35 -0.18; O 131: 0.05 -0.93 2.93; In 17: -1.97 -0.22 -2.45; Ga 25: 3.22 -0.75 0.57; In 2: 1.15 0.97 3.09; Ga 45: 0.99 -2.48 2.33; O 83: 3.01 1.49 -1.16; O 105: -3.12 -0.61 2.04; O 164: -1.48 -3.19 -1.50; O 140: 1.68 1.15 -3.42; O 134: 2.77 -2.41 1.58", "about_this_form": ["This form came from a search for H on metal, which usually isn't the lowest at this charge: in r²SCAN a hydroxyl beside a metal–metal bond is often lower."], "nuclei": [{"nucleus": "²H of atom 168", "is": "an H on metal", "neighbours_(and_how_many_O_each_metal_has)": "In at 1.79 Å (5 O), In at 1.79 Å (5 O); nearest O at 2.45 and 2.49 Å", "C_Q_MHz": {"r²SCAN": 0.105, "LAK": 0.108, "HSE06": 0.108}, "η": {"r²SCAN": 0.04, "LAK": 0.04, "HSE06": 0.03}}, {"nucleus": "¹⁷O of atom 117", "is": "the most changed O within 4 Å", "neighbours_(and_how_many_O_each_metal_has)": "Ga at 1.96 Å (6 O), In at 2.10 Å (6 O), In at 2.14 Å (5 O)", "from_the_defect_Å": 2.59, "in_the_perfect_film": "Ga at 2.03 Å (6 O), In at 2.12 Å (5 O), In at 2.18 Å (6 O), In at 2.50 Å (6 O)", "moved_from_there_Å": 0.2, "in_the_perfect_film_in_r²SCAN": {"C_Q_MHz": 5.1, "η": 0.54}, "C_Q_MHz": {"r²SCAN": 5.09, "LAK": 4.69, "HSE06": 5.36}, "η": {"r²SCAN": 0.29, "LAK": 0.24, "HSE06": 0.32}}, {"nucleus": "¹¹⁵In of atom 21", "is": "the nearest metal to an H on metal", "neighbours": "O at 2.12, 2.19, 2.19, 2.21 and 2.28 Å; H at 1.79 Å; nearest metal Ga at 2.96 Å", "from_the_defect_Å": 1.79, "in_the_perfect_film": "O at 2.09, 2.13, 2.13, 2.20, 2.21 and 2.37 Å; nearest metal Ga at 2.92 Å", "moved_from_there_Å": 0.17, "in_the_perfect_film_in_r²SCAN": {"C_Q_MHz": 230, "η": 0.63}, "C_Q_MHz": {"r²SCAN": -199, "LAK": -199, "HSE06": -206}, "η": {"r²SCAN": 0.65, "LAK": 0.64, "HSE06": 0.66}}], "other_atoms_within_4_Å": {"columns": "the atom (and its neighbours), its distance from the defect in Å, C_Q in MHz in the perfect film in r²SCAN, the same here in r²SCAN, LAK and HSE06, and η here in r²SCAN", "rows": ["In 8 (5 O and 1 H, was 5 O) 1.79 -126 -243 -245 -253 0.63", "O 158 (In2Ga2) 2.45 -1.23 1.88 1.90 1.89 0.77", "O 91 (InGaZn, was In2Ga) 2.49 4.40 4.45 4.30 4.59 0.73", "O 136 (In3Ga) 2.56 -1.36 -2.67 2.51 -2.86 0.93", "O 155 (InGa3) 2.56 2.05 1.90 1.82 1.97 0.86", "O 138 (In3Ga, was In2Ga) 2.63 3.48 -1.66 -1.51 -1.77 0.66", "O 98 (In2GaZn) 2.64 0.80 -1.32 1.26 -1.42 0.93", "Ga 39 (6 O) 2.75 -6.5 12.5 12.7 13.0 0.74", "Ga 31 (6 O) 3.05 13.6 -17.8 -18.0 -18.5 0.86", "O 131 (In3Ga) 3.07 1.97 1.69 1.58 1.81 0.80", "In 17 (4 O) 3.15 221 -165 -163 -173 0.54", "Ga 25 (5 O) 3.36 16.6 19.7 19.8 20.2 0.36", "In 2 (5 O, was 6 O) 3.44 -119 142 142 148 0.56", "Ga 45 (5 O) 3.55 -10.3 -9.4 -9.5 -9.6 0.87", "O 83 (InGaZn) 3.55 4.00 3.54 3.25 3.75 0.44", "O 105 (In3) 3.78 5.02 5.22 4.70 5.55 0.25", "O 164 (In2Ga) 3.82 4.18 3.76 3.48 3.98 0.19", "O 140 (In2GaZn) 3.98 2.51 2.45 2.34 2.48 0.58", "O 134 (Ga2Zn2) 4.00 2.80 2.98 2.97 3.01 0.44"]}, "run_times": ["r²SCAN ground state, with core levels and field gradients, in VASP, 2 runs (168 to 169 atoms): 650 to 1,881 s each on 16 vCPUs (AMD EPYC, Intel Xeon).", "LAK ground state, with core levels and field gradients, in VASP (169 atoms): 766 s on 16 vCPUs (AMD EPYC).", "HSE06 ground state, with core levels and field gradients, in VASP (169 atoms): 3,286 s on 16 vCPUs (Intel Xeon)."]}